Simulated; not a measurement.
{"formula": "HgF", "space_group": "I4/mmm", "property": "relaxed structure and ground state", "method": {"name": "BEEF-vdW", "program": "VASP 6.6.1", "in_general": "The crystal is relaxed with density functional theory in VASP, a plane-wave PAW code, using BEEF-vdW, a nonlocal van der Waals functional that was trained on molecules, solids and surfaces, with spin. DFT starts from a learned potential's guess (PET-MAD or PET-OMat) where that lies near the starting structure, and from the starting structure too where the guess goes far. A few collinear magnetic orders are tried wherever a moment survives, and the relaxation keeps the starting symmetry unless such an order lowers it. All this is at 0 K, for perfectly ordered crystals, without zero-point energy, spin–orbit coupling or a Hubbard U. VASP gives the energies, forces and stresses, and our own optimiser moves the atoms and the cell, with the stress corrected for the finite cutoff."}, "values": {"volume_Å3_per_atom": 22.2, "density_g_per_cm3": 8.21, "formation_energy_eV_per_atom": -1.197, "band_gap_eV": 2.21, "least_direct_gap_eV": 2.61, "magnetic_order": "none"}, "structure": {"cell": {"a": 4.026, "c": 10.955}, "sites": [["Hg", "4e", 0, 0, 0.1181], ["F", "4e", 0, 0, 0.3147]], "relaxed_in": "BEEF-vdW", "starting_structure": "a measured one from the Crystallography Open Database", "before_relaxation": {"space_group": "I4/mmm", "cell": {"a": 3.66, "c": 10.9}, "sites": [["Hg", "4e", 0, 0, 0.111], ["F", "4e", 0, 0, 0.323]]}}, "measured": ["Measured at an unlisted temperature: a = 3.660 Å and c = 10.900 Å (Wyckoff, Crystal Structures, volume 1, 1963; COD 9008977). The relaxed volume is 21.6% larger. In the measured cell, the relaxed fractional coordinates put every atom within 0.09 Å of its measured place."], "notes_on_the_results": {"notes": ["Relaxed HgF: space group I4/mmm, 4 atoms in the primitive cell, 22.20 Å³ per atom, 8.21 g/cm³", "Neighbours: Hg has 1 F at 2.15 Å and 1 Hg at 2.59 Å (F–Hg–Hg 180°) [4 more F at 2.94 Å]. F has 1 Hg at 2.15 Å.", "The strongest bonds, judged by their lengths, form separate Hg₂F₂ groups, and the shortest contact between those is Hg–F at 2.94 Å.", "Formation energy: −1.197 eV per atom, from fcc Hg (space group Fm-3m, not its usual form; BEEF-vdW hardly binds mercury, so this is a much expanded insulator, and not the metal) and F₂ molecules.", "Magnetism: no moments survive from a start with parallel spins.", "Band gap (BEEF-vdW): 2.21 eV, indirect, from the zone-boundary point k = (0.5, 0, 0.5) to the zone-boundary point k = (0, 0, 1). The least direct gap is 2.61 eV, at the zone-boundary point k = (0, 0, 1). Here k is in the reciprocal axes of the conventional cell."]}, "run_times": {"this_calculation": ["VASP, BEEF-vdW single point (4 atoms, 75 k-points, spin-polarised, light settings): 24 s on 16 vCPUs (Intel Xeon).", "The learned potential PET-OMat, finite-difference Hessian to precondition DFT's relaxation, 3 runs (4 atoms): 8 to 9 s each on 4 vCPUs (Intel Xeon), summing to 25 s.", "VASP, BEEF-vdW relaxation, 3 runs (4 atoms): from 38 s (75 k-points, 3 steps) to 68 s (75 k-points, 5 steps) on 16 vCPUs (Intel Xeon), summing to 2.6 min.", "VASP, BEEF-vdW single point with band energies (4 atoms, 128 k-points, bands at 84 k-points): 32 s on 16 vCPUs (Intel Xeon).", "Together these used 58 vCPU-minutes."]}}